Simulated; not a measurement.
{"formula": "SrLa2GeN4", "space_group": "Cmcm", "property": "Bader charges", "method": {"name": "r²SCAN, with Bader's analysis of the density", "program": "our DFT code", "known_error": "In our tests on over 100 crystals, our DFT code's and VASP's mean charges of an element differed by 0.01 e in the median, and by about 0.3 e at most, in perchlorates, where our DFT code's match a calculation with all the electrons."}, "notes": ["Sites are numbered by element in the order of the structure's list, and are given only where an element's atoms differ by 0.05 e or more.", "A Bader charge is not an oxidation state: in a salt it's usually smaller, and in an alloy it also counts how the atoms share the space.", "Our own script averages the atoms' charges, and gives any maximum of the density on a bond between two like atoms of a non-metal or metalloid to those atoms."], "values": {"mean_charges_e": {"Sr": 1.52, "La": 1.86, "Ge": 1.67, "N": -1.73}, "charges_of_unlike_sites_e": {"N1": -1.8, "N2": -1.64, "N3": -1.74}, "mean_basin_volumes_Å3": {"Sr": 19.2, "La": 19.1, "Ge": 10.7, "N": 17.4}}, "structure": {"cell": {"a": 3.573, "b": 12.433, "c": 12.392}, "sites": [["Sr", "4c", 0, 0.0954, 0.25], ["La", "8f", 0, 0.3698, 0.041], ["Ge", "4c", 0, 0.8173, 0.25], ["N", "4a", 0, 0, 0], ["N", "4c", 0, 0.4093, 0.25], ["N", "8f", 0, 0.266, 0.6287]], "relaxed_in": "r²SCAN", "starting_structure": "a calculated one from the Alexandria database"}, "ground_state": {"method": "r²SCAN", "program": "our DFT code", "energy_above_hull_meV_per_atom": 95, "magnetic_order": "none"}, "notes_on_the_results": {"notes": ["The remaining notes are on the crystal's structure and ground state.", "At its size, the gap in r²SCAN is typically 20 to 40% too narrow, by our tests, and can be under half the real one."]}, "run_times": {"this_property": ["Our DFT code, r²SCAN single point with Bader charges (16 atoms, 225 k-points): 38 s on 4 vCPUs (AMD EPYC)."]}}